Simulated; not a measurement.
{"formula": "C6H15NO2", "space_group": "P-1", "property": "effective masses", "method": {"name": "r²SCAN+rVV10 without spin–orbit coupling or phonons, as the bare bands' conductivity masses, averaged over each edge's carriers at 300 K", "program": "The DFT code and BoltzTraP2 26.3.1"}, "notes": ["A carrier's mass is the harmonic mean over directions.", "The distance to the next band is the least at one k-point, among the states within 0.1 eV of the edge.", "Values are capped at 50 mₑ. A heavier mass is only rough, and the interpolation's noise can make it far too light.", "Coordinates of k are in the reciprocal axes of the conventional cell.", "The remaining notes are on the crystal's structure and ground state.", "In a crystal of molecules, the gap in r²SCAN+rVV10 was typically 35 to 45% narrower than by G₀W₀ in our tests."], "caution": "Some of these results are doubtful; see the notes after them.", "values": {"electron_mass_mₑ": 1.9, "electron_masses_by_direction_mₑ": {"at 26° from [1−1−1]": 1.1, "at 5° from [111]": 1.8, "at 16° from [01−1]": 11}, "electron_density_of_states_mass_mₑ": 2.2, "effective_density_of_conduction_states_at_300_K_per_cm3": 7.9e+19, "conduction_bottom_at": "Γ", "distance_to_the_next_conduction_band_eV": 0.1, "hole_mass_mₑ": 6.6, "hole_masses_by_direction_mₑ": {"at 3° from a": 2.4, "at 2° from [011]": 29, "at 19° from [01−1]": "over 50"}, "hole_density_of_states_mass_mₑ": 8.5, "effective_density_of_valence_states_at_300_K_per_cm3": 6.2e+20, "valence_top_at": "zone-boundary point k = (0.5, −0.5, 0)", "distance_to_the_next_valence_band_eV": 0.07}, "structure": {"cell": {"a": 6.425, "b": 6.79, "c": 9.285, "alpha": 106.2, "beta": 89.69, "gamma": 98.5}, "sites": [["C", "2i", 0.0144, 0.2499, 0.3593], ["C", "2i", 0.1823, 0.7155, 0.2294], ["C", "2i", 0.2116, 0.8434, 0.6936], ["C", "2i", 0.2321, 0.9233, 0.8641], ["C", "2i", 0.2911, 0.5681, 0.1106], ["C", "2i", 0.3619, 0.6883, 0.6334], ["H", "2i", 0.0291, 0.2969, 0.4819], ["H", "2i", 0.0591, 0.387, 0.3206], ["H", "2i", 0.1209, 0.1379, 0.3153], ["H", "2i", 0.1342, 0.044, 0.9065], ["H", "2i", 0.1687, 0.1359, 0.6742], ["H", "2i", 0.1894, 0.49, 0.0113], ["H", "2i", 0.1824, 0.7953, 0.9123], ["H", "2i", 0.2562, 0.9756, 0.5153], ["H", "2i", 0.4359, 0.6497, 0.0796], ["H", "2i", 0.3508, 0.6345, 0.511], ["H", "2i", 0.32, 0.5547, 0.6771], ["H", "2i", 0.4264, 0.0925, 0.6614], ["H", "2i", 0.3957, -0.0126, 0.9002], ["H", "2i", 0.3367, 0.4501, 0.1588], ["H", "2i", 0.4756, 0.2419, 0.3315], ["O", "2i", 0.0152, 0.3123, 0.7705], ["O", "2i", 0.3002, 0.858, 0.3258], ["N", "2i", 0.2694, 0.0265, 0.6321]], "relaxed_in": "r²SCAN+rVV10", "starting_structure": "a measured one from the Crystallography Open Database"}, "ground_state": {"method": "r²SCAN+rVV10", "program": "dft", "energy_above_hull_meV_per_atom": 46, "magnetic_order": "none"}, "notes_on_the_results": {"notes": ["Holes, whose edge lies at the zone-boundary point k = (0.5, −0.5, 0): 2.40 mₑ at 3° from a, 29.1 at 2° from [011] and 280 at 19° from [01−1], with a harmonic mean of 6.59. Their density-of-states mass, with all bands and valleys, is 8.46 mₑ. At the edge's own wavevector, the next band lies 0.21 eV lower. Among the states within 0.1 eV of the edge, that vertical distance falls to about 0.07 eV.", "The remaining notes are on the crystal's structure and ground state.", "Its volume ends 9% smaller than in the measured structure from which it began. The calculation leaves out thermal and zero-point expansion."], "on_the_method": {"known_error": "We have no test on crystals of molecules or on bands as narrow as its holes', whose masses depend strongly on the functional, and whose real carriers often hop as small polarons."}}, "run_times": {"this_property": ["r²SCAN+rVV10 single point with band energies, 5 runs (48 atoms, 24 k-points): from 14 s (bands at 74 k-points) to 27 s (bands at 320 k-points) on 16 vCPUs (AMD EPYC), summing to 1.7 min.", "BoltzTraP2, band interpolation and Boltzmann transport (48 atoms, 6 bands, 593 irreducible k-points): 8 s on 4 vCPUs (AMD EPYC).", "Together these used 27 vCPU-minutes."]}}